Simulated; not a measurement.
{"formula": "NiRe2O8", "space_group": "C2/m", "property": "magnetic ordering temperature, exchange couplings and magnons", "method": {"name": "r²SCAN linear response, with a classical Monte Carlo", "program": "The DFT code and UppASD 6.0.2"}, "notes": ["These values belong to the calculated collinear order, which may well not be the real one, and another order would have others.", "The spins are turned slightly, with all the electrons free to relax, and the energy is mapped on E = −Σ J e·e over pairs of unit vectors, so a positive J favours parallel spins.", "The response leaves out the U with which the crystal was relaxed.", "The Curie–Weiss temperature is much rougher than an ordering temperature, and can have the wrong sign where couplings compete.", "A coupling's neighbours are the number of such pairs that an atom of its first site has, on average.", "With the same couplings, quantum spins S would have mean-field and Curie–Weiss temperatures (S + 1)/S times as large as these classical ones.", "The values leave out spin–orbit coupling.", "The remaining notes are on the crystal's structure and ground state.", "In our tests on oxides of divalent Mn or Ni, the gap in r²SCAN with a U was mostly too narrow, by up to 1.8 eV.", "r²SCAN+U+rVV10 can choose the wrong magnetic order, or give one to a crystal that really has none."], "caution": "Some of these results are doubtful; see the notes after them.", "values": {"curie_temperature_K": 6.7, "mean_field_temperature_K": 14, "curie_weiss_temperature_K": 14, "model_keeps_the_order": true, "magnon_bandwidth_meV": 5.5, "mean_spins_with_what_they_induce_μB": {"Ni": 2.0}, "chief_couplings": [{"pair": "Ni–Ni", "distance_Å": 5.6, "neighbours": 4, "J_meV": 0.6}, {"pair": "Ni–Ni", "distance_Å": 5.75, "neighbours": 2, "J_meV": 0.65}]}, "measured": ["Measured on Ni(ReO4)2 (phase not stated): Curie temperature 12.5 K (powder).", "Measured on Ni(ReO4)2 (monoclinic): Curie temperature 13 K (approximate, neutron powder diffraction)."], "structure": {"cell": {"a": 9.624, "b": 5.747, "c": 5.658, "beta": 91.65}, "sites": [["Ni", "2a", 0, 0, 0], ["Re", "4i", 0.3277, 0, 0.294], ["O", "4i", 0.1483, 0, 0.2579], ["O", "4i", 0.3623, 0, 0.5924], ["O", "8j", 0.1069, 0.2506, 0.8335]], "relaxed_in": "r²SCAN+U+rVV10 (U = 2.4 eV on Ni)", "starting_structure": "a calculated one from the Materials Project"}, "ground_state": {"method": "r²SCAN+U+rVV10", "program": "dft", "energy_above_hull_meV_per_atom": 0, "magnetic_order": "ferromagnetic", "kind_of_order_is_decided_in_this_method": false}, "notes_on_the_results": {"notes": ["In this calculation it is an insulator.", "All of one atom's couplings add up to: Ni +3.69 meV. The model fades them out between 7 and 14 Å, and each sum is of the faded ones, though the chief couplings are given whole.", "In the model this order is stable against every small turn, so no spiral, canting or other order lies lower. But the DFT code, with all the couplings that its k-mesh gives and none faded out, warned that the order is unstable. So it is doubtful that the order holds, though the model keeps it.", "In one direction its order has next to no stiffness, since its layers or chains are hardly coupled or since couplings cancel, and a lone layer or chain of such spins never quite orders. So the Monte Carlo's figure is only an estimate: the temperature at which the order spreads across the finite sample that was simulated, or across one of its layers. Whether and where the real crystal orders would depend on its anisotropy and on quantum fluctuations, which are left out.", "The magnons are from linear spin-wave theory without anisotropy, and some spins twist almost freely, at least in one direction, so no stiffness is given for the long waves.", "The response is on a k-mesh of 45 points, with a smearing of 0.05 eV.", "For Cr, Mn, Fe and Ni, r²SCAN's couplings are usually too strong (judging by Alaei et al., arXiv:2504.15764). Classical spins order too low, which partly hides that in the temperature.", "The remaining notes are on the crystal's structure and ground state.", "The crystal's relaxation began in space group P-3 with 11 atoms in the primitive cell, and didn't keep that symmetry.", "The magnetic order is undecided, since an order that lay near or below parallel spins in rougher runs has no final run on this structure."]}, "run_times": {"this_property": ["r²SCAN single point (44 atoms, 36 k-points, spin-polarised, light settings): 23 s on 16 vCPUs (AMD EPYC).", "r²SCAN single point with exchange couplings (44 atoms, 45 k-points, spin-polarised): 4.4 min on 16 vCPUs (Intel Xeon).", "UppASD, classical Heisenberg Monte Carlo temperature scan with the model's ground state and spin waves (4 spins and 140 couplings per cell, supercells of some thousands of spins): 1.7 min on 2 vCPUs (AMD EPYC).", "Together these used 79 vCPU-minutes."]}}